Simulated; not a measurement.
{"formula": "Na2NiSi4O10", "space_group": "P-1", "property": "magnetic ground state among collinear orders", "method": {"name": "r²SCAN+U (U = 2.4 eV on Ni)", "program": "dft", "known_error": "On oxides and halides with a U in our tests, it told rightly whether a magnet has a net moment or is an antiferromagnet in 158 of 184, missed measured ordered moments by 0.3 μB on average, and gave an order to 10 of 11 that really have none. Its competing phases and elements may have used one too. Put on one zero, their energies agreed within 0.13 meV per atom in nine of ten, but about one magnetic run in fifty ended in another state."}, "notes": ["The moments are spins alone, and a site's is that within a sphere whose radius is about 0.4 of its atom's shortest bond.", "A label such as O1 counts that element's sites, in the structure's order.", "In our tests on oxides of divalent Mn or Ni, the gap in r²SCAN with a U was mostly too narrow, by up to 1.8 eV."], "caution": "Some of these results are doubtful; see the notes after them.", "values": {"magnetic_order": "ferromagnetic", "kind_of_order_is_decided_in_this_method": false, "net_moment_μB_per_formula_unit": 2.0, "magnetisation_T": 0.11, "site_moments_μB": {"Ni": 1.71, "O1": 0.06, "O9": 0.03}, "list_of_orders": [{"order": "spins opposed in none of the Ni–Ni pairs at 3.11 Å, none at 5.30 Å, all at 5.67 Å and all at 7.79 Å", "energy_meV_per_magnetic_atom": -0.1}, {"order": "spins opposed in none of the Ni–Ni pairs at 3.11 Å, none at 5.30 Å, all at 5.67 Å and none at 7.79 Å", "energy_meV_per_magnetic_atom": -0.1}, {"order": "spins opposed in none of the Ni–Ni pairs at 3.11 Å, all at 5.30 Å, all at 5.67 Å and all at 7.79 Å", "energy_meV_per_magnetic_atom": -0.1}, {"order": "spins opposed in none of the Ni–Ni pairs at 3.11 Å, all at 5.30 Å, none at 5.67 Å and all at 7.79 Å", "energy_meV_per_magnetic_atom": 0.0}, {"order": "parallel spins", "energy_meV_per_magnetic_atom": 0}, {"order": "spins opposed in all of the Ni–Ni pairs at 3.11 Å, all at 5.30 Å, none at 5.67 Å and all at 7.79 Å", "energy_meV_per_magnetic_atom": 1.3}]}, "structure": {"cell": {"a": 6.95, "b": 7.613, "c": 9.761, "alpha": 101.11, "beta": 103.01, "gamma": 115.61}, "sites": [["Na", "2i", 0.1608, 0.256, 0.4778], ["Na", "2i", 0.2422, 0.7757, 0.9206], ["Ni", "2i", 0.2459, 0.1863, 0.0765], ["Si", "2i", 0.1056, 0.8593, 0.2397], ["Si", "2i", 0.2592, 0.5584, 0.3035], ["Si", "2i", 0.3111, 0.1195, 0.7491], ["Si", "2i", 0.4104, 0.7882, 0.6396], ["O", "2i", 0.0672, 0.8917, 0.081], ["O", "2i", 0.0772, 0.1286, 0.6838], ["O", "2i", 0.0886, 0.6358, 0.2267], ["O", "2i", 0.1533, 0.3183, 0.2292], ["O", "2i", 0.2483, 0.8946, 0.6386], ["O", "2i", 0.2881, 0.5999, 0.4807], ["O", "2i", 0.3483, 0.04, 0.3655], ["O", "2i", 0.3835, 0.1387, 0.9188], ["O", "2i", 0.4441, 0.7124, 0.7775], ["O", "2i", 0.4903, 0.2986, 0.702]], "relaxed_in": "r²SCAN+U (U = 2.4 eV on Ni)", "starting_structure": "a calculated one from the Materials Project"}, "ground_state": {"method": "r²SCAN+U", "program": "dft", "energy_above_hull_meV_per_atom": 7}, "notes_on_the_results": {"notes": ["By their coarse meshes of k-points, the list's energies can be several meV off.", "The magnetic order is undecided, since the lowest states are too close to rank with confidence. One of them has opposed spins and no net moment, and the values are for another.", "No state is clearly lower than this one, of those found from 18 collinear starts. The list's distances and energies, per Ni, are from rougher runs with fewer k-points, on the structure relaxed from parallel spins. With the full k-points, and relaxed only where that promised a gain, the best other state lies 0.1 meV per Ni lower. That is so slight that parallel spins are shown by convention. The gap depends on the order: in r²SCAN+U and on the same k-points, another state, with opposed spins and no net moment, has a gap that is 0.07 eV wider. In the rougher runs, an opposed order at +1.3 meV per Ni has a gap in r²SCAN+U that is 0.19 eV wider than parallel spins'. The list leaves out further states, from 0.0 up."]}}